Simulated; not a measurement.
{"step": "AlCl2* → AlCl* + Cl*", "covered_by": "P*, 5 in the cell, or 5.5 a nm²", "face": "CoAl(110)", "about": "Part of a network of reactions for the thermal atomic layer deposition of CoAl on itself. The slab was cut from the crystal at rev-vdW-DF2's lattice (a = 2.839 Å), and is 6.2 Å thick, with its lowest 50% of atoms held and Al and Co outermost. It's the face that NiAl and RhAl have lowest in rev-vdW-DF2, and its surface energy is 5% above that of CoAl's own lowest, (210), at the middle of the film's range of chemical potentials. In rev-vdW-DF2's tests of this slab with Cl, CO and an adatom, a finer k-mesh than the energies' moved an energy of adsorption by up to 0.02 eV (0.8%), a wider cell (where the site was the same) by 0.006 eV (0.3%), and more held layers by 0.04 eV (1.9%), where the percentages are of those energies' mean size. The clean slab has no moment in rev-vdW-DF2, but r²SCAN+rVV10 has a magnetic state that is 41 meV an atom lower, which isn't used.", "method": "Plane-wave PAW DFT in our DFT code. rev-vdW-DF2 made the structures and vibrations, from starts that learned potentials proposed, and r²SCAN+rVV10, optB88-vdW and RPBE are single points on those structures. optB88-vdW is close kin to rev-vdW-DF2, so their agreement shows little. RPBE has no dispersion, so it binds large fragments too weakly, to the slab and to each other. A star marks what is adsorbed. Energies are electronic, with no zero-point energy unless they say so. PET-MAD ran with D3 dispersion. The slab is Al32Co32, with its lowest 32 atoms held, in a cell of 0.91 nm² by 25 Å, with a dipole correction. Its k-mesh is 2×2 shifted for structures and 3×3 shifted for energies, which are extrapolated from a Gaussian smearing of 0.2 eV. Each energy had a search for lower electronic states. rev-vdW-DF2's also tested for a magnet, and the other methods have spin only where it found one. In a bond or a structure the slab's atoms are marked (s) and the layer's (l), and z is from the slab's highest atom under the layer alone. Atoms count as bonded within 1.22 times the sum of their covalent radii plus 0.1 Å, and hollows of different stacking aren't told apart. Wavenumbers are with the slab held still, so by the reduced mass the stretch of a bond to one of its atoms is too low, by up to about half where that atom is much the lighter. The layer is held still too, so the stretch of a heavy atom's bond to one of its light atoms can be several times too low. The layer serves as the surface. Its atoms stay near their places in the lowest arrangement found in which all touch the slab, and none of the slab's moves by over about 1.8 Å. Each energy is taken against that layer alone. Whatever the equation names is added to the whole layer. Whether such a layer would form, or last at a process's temperature, isn't tested here. Each reactant and product is at its lowest found, in a cell of its own with the whole layer.", "the_layer_alone_in_rev-vdW-DF2": {"copies_by_their_bonds": {"P to 2 Al and 2 Co": 5}}, "search": "The learned potential PET-MAD began 18 scans and 40 guesses with the bonds half made, and refined the lowest. DFT tried 2 of its lowest paths, and a lower one may exist. Moves between sites are taken to be faster than the step.", "known_errors": ["Against 15 barriers of small molecules on Ru, Rh, Ir and NiAl, derived from measurements (three are those of functionals that match molecular beams, one of them RPBE), the mean absolute error was 0.41 eV (46% of the mean size) in rev-vdW-DF2, 0.50 (55%) in r²SCAN+rVV10, 0.35 (39%) in optB88-vdW and 0.16 (18%) in RPBE. On average rev-vdW-DF2 put the 7 from the gas 0.56 eV (77%) too low, the 5 splittings on the surface 0.29 eV (31%) too low and the 3 recombinations 0.28 eV (22%) too high. In rev-vdW-DF2, 29 differences between them of over 0.2 eV (0.87 on average) were 58% off, and 86% had the right sign. So rev-vdW-DF2 missed our pass mark (0.2 eV and 25%, with differences under 50% off and 85% right in sign). RPBE met it. Trends between faces are barely tested. No measured case had a halogen, a precursor or a large ligand, or was on Mo or a silicide.", "In all 26 whole reactions that were checked against tabulated enthalpies (of metal halides, carbonyls and RuO₄), all four methods put the way from the gaseous precursor to the film too far uphill, by a mean 1.6 to 1.9 eV a molecule (47% to 57% of the mean size). Their spread doesn't show this error, and how it's shared among the steps is unknown.", "That check is of clean faces. Among spectators only two values were checked, water's binding among O on Ru and CO's barrier to burning among O on Rh (with 0.44 of a layer, against the measured 0.5), and the mean absolute error was 0.18 eV (20% of the mean size) in rev-vdW-DF2, 0.33 (37%) in r²SCAN+rVV10, 0.18 (21%) in optB88-vdW and 0.27 (30%) in RPBE. These are too few for a pass.", "A lower arrangement may exist. A fragment that is no step's reactant has seldom had such a start.", "Of 161 random states and tops on covered faces, a search twice as long from another seed found one lower by over 0.1 eV for 29 (18%), by 1.12 eV at most, and only a higher one for 25. It found one for 1 of the 2 that had none.", "In 14 random cases with no spin in the narrower cells, VASP's r²SCAN+rVV10 gave the saddles' heights over their two ends within 0.008 eV of this program's on average (1.0% of their mean size), and 0.04 eV at worst."], "outcome": "The top is a saddle that was converged on DFT's forces, with a negative curvature along its mode. DFT relaxations from its two sides gave the structures before and after it. Those could stop at 0.05 eV/Å, so either may be a shelf and no true minimum.", "top_above_the_reactants_eV": {"covered": {"rev-vdW-DF2": 1.0, "r²SCAN+rVV10": 1.09, "optB88-vdW": 1.05, "RPBE": 1.0, "range": "0.09 eV, 9% of their mean size (0.09 eV without RPBE)"}, "clean": {"rev-vdW-DF2": 0.19, "r²SCAN+rVV10": 0.22, "optB88-vdW": 0.21, "RPBE": 0.23}}, "top_above_the_products_eV": {"covered": {"rev-vdW-DF2": 0.18, "r²SCAN+rVV10": 0.26, "optB88-vdW": 0.16, "RPBE": 0.16, "range": "0.10 eV, 53% of their mean size (0.10 eV without RPBE)"}, "clean": {"rev-vdW-DF2": 0.52, "r²SCAN+rVV10": 0.6, "optB88-vdW": 0.48, "RPBE": 0.45}}, "reaction_energy_eV": {"covered": {"rev-vdW-DF2": 0.82, "r²SCAN+rVV10": 0.83, "optB88-vdW": 0.89, "RPBE": 0.84, "range": "0.07 eV, 8% of their mean size (0.07 eV without RPBE)", "signs": "agree"}, "clean": {"rev-vdW-DF2": -0.33, "r²SCAN+rVV10": -0.38, "optB88-vdW": -0.27, "RPBE": -0.22}}, "rise_of_the_top_from_the_clean_face_eV": {"rev-vdW-DF2": 0.77, "r²SCAN+rVV10": 0.87, "optB88-vdW": 0.81, "RPBE": 0.98, "range": "0.21 eV, 24% of their mean size (0.10 eV without RPBE)", "signs": "agree"}, "rates": {"about": "By transition-state theory, at kT/h over the highest in free energy of the top and the two sides, with no tunnelling, diffusion or count of equivalent paths. Where two fragments meet, a constant is per site, and is to be multiplied by both coverages. The adsorbate's atoms vibrate harmonically on a rigid slab, with imaginary modes and those under 50 cm⁻¹ raised to that, which understates the entropy of what is loosely bound. They leave out the layer's own vibrations and the entropy of its arrangements.", "°C": [200, 300, 400], "forward": {"rev-vdW-DF2_zero_point_change_to_the_top_eV": -0.01, "rev-vdW-DF2_prefactor_over_the_top_at_300_°C_per_s": "1.8e+12", "log10_rate_constant_per_s": {"rev-vdW-DF2": [1.7, 3.5, 4.8], "r²SCAN+rVV10": [0.7, 2.7, 4.2], "optB88-vdW": [1.2, 3.1, 4.5], "RPBE": [1.6, 3.5, 4.8], "range": [1.0, 0.8, 0.6], "range_without_RPBE": [1.0, 0.8, 0.6]}}, "backward": {"rev-vdW-DF2_zero_point_change_to_the_top_eV": -0.01, "rev-vdW-DF2_prefactor_over_the_top_at_300_°C_per_s": "2.1e+12", "log10_rate_constant_per_s": {"rev-vdW-DF2": [10.4, 10.8, 11.0], "r²SCAN+rVV10": [9.6, 10.1, 10.4], "optB88-vdW": [10.7, 11.0, 11.2], "RPBE": [10.6, 10.9, 11.2], "range": [1.1, 0.9, 0.8], "range_without_RPBE": [1.1, 0.9, 0.8]}}}, "in_rev-vdW-DF2": {"apart": {"AlCl2*": "Al to 2 Al and 2 Co and 2 P", "AlCl*": "Al to 1 Al and 2 Co and 3 P", "Cl*": "Cl to 1 Al and 2 Co"}, "along_the_path": {"before": {"eV_against_the_top_on_the_structures_mesh": -1.02, "parting_Al1–Cl3_Å": 2.17, "bonded": "Al to 2 Al and 2 Co and 2 P"}, "top": {"eV_against_the_top_on_the_structures_mesh": 0.0, "parting_Al1–Cl3_Å": 3.19, "bonded": "Al to 2 Al and 2 Co and 2 P; Cl to 1 Al and 1 Co"}, "after": {"eV_against_the_top_on_the_structures_mesh": -0.03, "parting_Al1–Cl3_Å": 3.6, "bonded": "Al to 2 Al and 2 Co and 3 P; Cl to 1 Al and 1 Co"}}, "at_the_top": {"bonds_to_the_slab_Å": {"Al1–Co(s)": [2.39, 2.41], "Al1–Al(s)": [2.7, 2.88], "Al1–P(l)": [2.86, 2.9], "Cl3–Al(s)": [2.34], "Cl3–Co(s)": [2.38]}, "own_bonds_Å": {"Al1–Cl2": 2.1}, "bader_charge_e": 0.31, "bader_charges_e": {"Al1": 1.76, "Cl2": -0.78, "Cl3": -0.67}, "work_function_eV": {"the_layer_alone": 5.44, "with_it": 5.7}, "moment_of_the_cell_μB": {"the_layer_alone": 2.78, "with_it": 1.96}, "wavenumbers_cm-1": "57 77 95 112 151 154 187 229 556", "structure_Å": "Al1 0.00 0.00 1.82; Cl2 -0.01 0.03 3.91; Cl3 -2.17 2.33 1.99; Al(s) -1.81 1.25 -0.05; Al(s) 1.48 -1.06 -0.18; Co(s) 0.69 1.27 -0.12; Co(s) -1.00 -1.02 -0.10; P(l) 1.62 2.39 1.58; P(l) -1.35 -2.51 1.60; Co(s) -2.59 3.63 0.04"}}, "doubts": ["Some of these results are doubtful; see the notes after them."], "notes_on_the_results": {"doubts": ["AlCl2* has a moment, but r²SCAN+rVV10 would make the whole slab a magnet. So that method ran without spin, and its energy includes rev-vdW-DF2's change with spin, of -0.01 eV.", "AlCl2* had the program's warning on its electronic state: uncompensated moments.", "AlCl* has a moment, but r²SCAN+rVV10 would make the whole slab a magnet. So that method ran without spin, and its energy includes rev-vdW-DF2's change with spin, of -0.01 eV.", "Cl* has a moment, but r²SCAN+rVV10 would make the whole slab a magnet. So that method ran without spin, and its energy includes rev-vdW-DF2's change with spin, of -0.06 eV.", "Cl* has a moment in RPBE that differs from rev-vdW-DF2's by over 2 μB, so that energy may include the slab's own magnetism.", "On a rigid slab the saddle has no imaginary mode, so its lowest one is left out of the rates.", "The top moves an atom of the slab or the layer by 0.83 Å, so it doesn't simply lie on the face as that was cut.", "The top has a moment, but r²SCAN+rVV10 would make the whole slab a magnet. So that method ran without spin, and its energy includes rev-vdW-DF2's change with spin, of -0.03 eV.", "The layer alone has a moment, but r²SCAN+rVV10 would make the whole slab a magnet. So that method ran without spin, and its energy includes rev-vdW-DF2's change with spin, of -0.05 eV.", "The layer alone has a moment in RPBE that differs from rev-vdW-DF2's by over 2 μB, so that energy may include the slab's own magnetism."]}, "run_times": ["a search for a fragment's layers with the learned potential PET-MAD (84 atoms): 2,262 s on 16 vCPUs (AMD EPYC).", "anneals by molecular dynamics, and relaxations with a learned potential, and not DFT (69 atoms): 92 s on one shared H100.", "relaxations with a learned potential, and not DFT (69 atoms): 1 s on one shared H100.", "rev-vdW-DF2 relaxation of a slab in our DFT code, 5 runs (69 atoms): 39 to 79 s each on 16 vCPUs (AMD EPYC, Intel Xeon).", "rev-vdW-DF2 single point on a slab in our DFT code, with a search for lower electronic states, 6 runs (69 to 72 atoms): 29 to 1,779 s each on 16 vCPUs (AMD EPYC, Intel Xeon).", "a search for a fragment's poses with the learned potential PET-MAD (72 atoms): 509 s on 16 vCPUs (Intel Xeon).", "a search for a step's saddles with the learned potential PET-MAD (72 atoms): 421 s on 16 vCPUs (Intel Xeon).", "rev-vdW-DF2 search for a saddle and its ends in our DFT code, with the learned potential PET-MAD choosing the steps (72 atoms): 691 s on 16 vCPUs (Intel Xeon).", "r²SCAN+rVV10 single point on a slab in our DFT code, with a search for lower electronic states, 2 runs (69 to 72 atoms): 92 to 165 s each on 16 vCPUs (AMD EPYC).", "optB88-vdW single point on a slab in our DFT code, with a search for lower electronic states, 2 runs (69 to 72 atoms): 767 to 847 s each on 16 vCPUs (AMD EPYC, Intel Xeon).", "RPBE single point on a slab in our DFT code, with a search for lower electronic states, 2 runs (69 to 72 atoms): 442 to 1,370 s each on 16 vCPUs (AMD EPYC, Intel Xeon).", "rev-vdW-DF2 force constants of an adsorbate by finite differences in our DFT code (72 atoms): 166 s on 16 vCPUs (AMD EPYC)."]}